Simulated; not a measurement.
{"formula": "CdF2", "space_group": "Fm-3m", "property": "the elastic constants, and the bulk, shear and Young's moduli", "method": {"name": "small strains, starting from the crystal as relaxed in r²SCAN+rVV10", "program": "our DFT code", "run_in": "r²SCAN+rVV10", "as_run": ["Our DFT code strained the relaxed crystal, in r²SCAN+rVV10."], "in_general": "The cell is strained slightly along each independent direction, its atoms are relaxed, and the elastic constants are read from the stresses, in the ground state's own method and magnetic order. The moduli are Hill's means for a dense polycrystal at 0 K. They say how a perfect crystal gives at first, and nothing of when it yields or breaks. Our DFT code, VASP or ABINIT gives the forces and stresses, and our own scripts fit the constants to them. Outside our DFT code they also relax the atoms, and they correct VASP's stress for its cutoff."}, "notes": ["Our DFT code strained the relaxed crystal, in r²SCAN+rVV10."], "structure": {"cell": {"a": 5.365}, "sites": [["Cd", "4a", 0, 0, 0], ["F", "8c", 0.25, 0.25, 0.25]], "relaxed_in": "r²SCAN+rVV10", "starting_structure": "a measured one from the Crystallography Open Database"}, "values": {"bulk_modulus_in_GPa": 118, "shear_modulus_in_GPa": 36, "Young's_modulus_in_GPa": 97}, "notes_on_the_results": {"notes": ["Elastic constants in GPa (atoms relaxed under strains of about 1%): C₁₁ = 196, C₁₂ = 78.9, C₄₄ = 25.4.", "A polycrystal, by Hill's mean: bulk modulus 118 GPa, shear modulus 35.7 GPa, Young's modulus 97.4 GPa, Poisson's ratio 0.36."]}, "run_times": {"this_calculation": ["Our DFT code, r²SCAN+rVV10 relaxation in a fixed cell for the elastic constants, 2 runs (3 atoms, 8×8×8 k-mesh, 3 steps): 7 s each on 4 vCPUs (Intel Xeon)."]}}